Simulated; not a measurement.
{"formula": "Cs5AgF6", "space_group": "C2/m", "property": "Bader charges", "method": {"name": "r²SCAN, with Bader's analysis of the density", "program": "our DFT code", "known_error": "In our tests on over 100 crystals, our DFT code's and VASP's mean charges of an element differed by 0.01 e in the median, and by about 0.3 e at most, in perchlorates, where our DFT code's match a calculation with all the electrons."}, "notes": ["Sites are numbered by element in the order of the structure's list, and are given only where an element's atoms differ by 0.05 e or more.", "A Bader charge is not an oxidation state: in a salt it's usually smaller, and in an alloy it also counts how the atoms share the space.", "Our own script averages the atoms' charges, and gives any maximum of the density on a bond between two like atoms of a non-metal or metalloid to those atoms.", "The remaining notes are on the crystal's structure and ground state.", "r²SCAN puts Cu's and Ag's filled d levels too high, so such a compound's gap is typically 1 to 2 eV too narrow, and can close."], "structure": {"cell": {"a": 7.176, "b": 12.595, "c": 7.128, "beta": 108.86}, "sites": [["Cs", "2a", 0, 0, 0], ["Cs", "4g", 0, 0.3402, 0], ["Cs", "4h", 0, 0.1734, 0.5], ["Ag", "2d", 0, 0.5, 0.5], ["F", "4i", 0.3047, 0, 0.6817], ["F", "8j", 0.2403, 0.1666, 0.2376]], "relaxed_in": "r²SCAN", "starting_structure": "a calculated one from the Alexandria database"}, "values": {"mean_charges_e": {"Cs": 0.89, "Ag": 0.7, "F": -0.86}, "charges_of_unlike_sites_e": {"F1": -0.82, "F2": -0.88}, "mean_basin_volumes_Å3": {"Cs": 35.2, "Ag": 25.0, "F": 17.3}}, "ground_state": {"method": "r²SCAN", "program": "our DFT code", "energy_above_hull_meV_per_atom": 52, "magnetic_order": "none"}, "run_times": {"this_property": ["Our DFT code, r²SCAN single point with Bader charges (12 atoms, 135 k-points): 13 s on 4 vCPUs (AMD EPYC)."]}}